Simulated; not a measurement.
{"formula": "Y2MgTe4", "space_group": "C2/m", "property": "phonon spectrum", "method": {"name": "harmonic phonons by finite displacements in r²SCAN+rVV10", "program": "The DFT code for the forces and phonopy 4.13 for the interpolation, with our own scripts for the force constants and sums", "known_error": "In our tests of r²SCAN on insulators without moments, the highest optical frequency at Γ, without any longitudinal shift, was typically 1.3% from the measured one (91 crystals) and the entropy at 298 K 1.2% (62), with nine in ten within about 6 and 4%, but one soft polar mode was 30% too low."}, "notes": ["The force constants are from frozen waves at 6 distinct wavevectors, on a superlattice that is at least 8 Å across.", "The LO–TO splitting is from Born charges and ε∞ found by perturbation theory with r²SCAN.", "The optical frequencies at Γ are without the shift of the longitudinal modes.", "On a superlattice under 10 Å across the displacements may be off by 5% or more, since it has few of the long waves on which they rest.", "The sums over the modes are given whether or not the crystal survives to each temperature, and leave out anharmonicity and thermal expansion.", "An instability between the calculated wavevectors could be missed, as could a weak one to a uniform strain.", "The Debye temperature is that of a Debye spectrum with the same mean frequency, and can lie far from the usual one, which rests on the sound waves.", "The dispersion's lines are in the reciprocal axes of the conventional cell, and run from Γ up to the wave that doubles the primitive cell. A point with * is interpolated, which is least sure for the lowest branches, and can make a real mode imaginary. At ζ = 0 the longitudinal modes have their shift for that direction. On a superlattice under 10 Å across, a low mode with * can be off by half or more, as one was in our test of HfVGe.", "Wavevectors q are in the reciprocal axes of the conventional cell.", "The values leave out spin–orbit coupling.", "The remaining notes are on the crystal's structure and ground state.", "The gap in r²SCAN+rVV10 is typically 20 to 30% too narrow, by our tests.", "With spin–orbit coupling a gap in r²SCAN+rVV10 is usually too narrow, so it needn't be nearer the real one than the gap without."], "values": {"has_imaginary_modes": false, "highest_frequency_cm-1": 261, "optical_frequencies_at_gamma_cm-1": [64, 65, 82, 88, 96, 100, 103, 115, 126, 132, 132, 133, 144, 152, 166, 183, 200, 240], "highest_longitudinal_frequency_at_gamma_cm-1": 261, "frequencies_at_zone_boundary_cm-1": {"q = (1, 0, 1/2)": [31, 32, 55, 58, 70, 70, 82, 92, 93, 111, 112, 126, 133, 135, 146, 148, 162, 168, 184, 223, 234], "q = (1, 0, 0)": [34, 41, 60, 64, 64, 80, 82, 85, 92, 99, 112, 126, 130, 134, 139, 143, 148, 170, 208, 211, 257], "q = (0, 0, 1/2)": [42, 46, 53, 56, 73, 74, 82, 96, 100, 105, 111, 123, 127, 134, 146, 147, 156, 171, 200, 205, 236], "q = (1/2, 1/2, 0)": [60, 63, 71, 78, 79, 83, 96, 99, 103, 109, 112, 121, 140, 147, 152, 152, 163, 168, 177, 193, 220], "q = (1/2, 1/2, 1/2)": [62, 62, 66, 68, 80, 88, 91, 97, 102, 105, 115, 124, 136, 138, 141, 149, 165, 169, 185, 196, 228]}, "dispersion_cm-1": {"(ζ, 0, 0)": {"ζ = 0": [0, 0, 0, 64, 65, 82, 88, 96, 101, 103, 117, 126, 132, 132, 133, 144, 152, 183, 194, 208, 258], "ζ = 1/4*": [12, 13, 22, 64, 66, 82, 87, 96, 98, 101, 118, 126, 131, 133, 134, 145, 151, 180, 198, 208, 258], "ζ = 1/2*": [22, 25, 42, 63, 68, 81, 86, 91, 95, 101, 118, 124, 131, 134, 136, 146, 148, 175, 204, 208, 258], "ζ = 3/4*": [31, 36, 57, 61, 67, 80, 83, 86, 93, 100, 114, 125, 130, 134, 138, 145, 148, 171, 208, 209, 257], "ζ = 1": [34, 41, 60, 64, 64, 80, 82, 85, 92, 99, 112, 126, 130, 134, 139, 143, 148, 170, 208, 211, 257]}, "(0, ζ, 0)": {"ζ = 0": [0, 0, 0, 64, 65, 82, 88, 96, 100, 103, 115, 126, 132, 133, 134, 152, 166, 183, 200, 208, 240], "ζ = 1/4*": [37, 42, 61, 79, 81, 84, 91, 92, 100, 102, 110, 112, 138, 148, 149, 151, 163, 172, 188, 206, 228], "ζ = 1/2*": [61, 61, 73, 76, 81, 83, 92, 100, 102, 110, 113, 120, 140, 147, 151, 154, 167, 168, 175, 193, 220], "ζ = 3/4*": [51, 56, 57, 73, 79, 82, 85, 96, 100, 102, 116, 123, 140, 143, 150, 157, 165, 168, 186, 190, 233], "ζ = 1": [34, 41, 60, 64, 64, 80, 82, 85, 92, 99, 112, 126, 130, 134, 139, 143, 148, 170, 208, 211, 257]}, "(0, 0, ζ)": {"ζ = 0": [0, 0, 0, 64, 65, 82, 88, 96, 101, 103, 115, 126, 132, 133, 144, 149, 152, 169, 183, 223, 255], "ζ = 1/8*": [14, 14, 24, 63, 65, 82, 85, 96, 102, 103, 116, 125, 131, 133, 145, 148, 152, 168, 186, 222, 252], "ζ = 1/4*": [28, 28, 45, 62, 64, 80, 82, 96, 101, 105, 118, 120, 129, 134, 146, 147, 153, 169, 190, 217, 246], "ζ = 3/8*": [38, 39, 56, 58, 66, 77, 81, 96, 100, 106, 114, 121, 128, 134, 146, 147, 155, 170, 195, 210, 239], "ζ = 1/2": [42, 46, 53, 56, 73, 74, 82, 96, 100, 105, 111, 123, 127, 134, 146, 147, 156, 171, 200, 205, 236]}}, "density_of_states": {"bin_width_cm-1": 20, "percent_of_modes": [0, 2, 8, 13, 18, 14, 8, 14, 10, 6, 2, 4, 1]}, "mean_frequency_cm-1": 121, "mean_frequency_by_element_cm-1": {"Y": 134, "Mg": 178, "Te": 99}, "debye_temperature_of_the_mean_frequency_K": 231, "widest_gap_cm-1": 0, "zero_point_energy_meV_per_atom": 22.4, "vibrational_free_energy_meV_per_atom": {"50 K": 21, "100 K": 15, "200 K": -11, "298 K": -48, "600 K": -207, "1000 K": -478}, "vibrational_entropy_J_per_K_mol_atoms": {"50 K": 6.2, "100 K": 16.9, "200 K": 31.8, "298 K": 41.3, "600 K": 58.4, "1000 K": 71.1}, "isochoric_heat_capacity_J_per_K_mol_atoms": {"50 K": 11.1, "100 K": 19.2, "200 K": 23.2, "298 K": 24.1, "600 K": 24.7, "1000 K": 24.9}, "isochoric_specific_heat_at_298_K_J_per_g_K": 0.237, "mean_on_site_force_constant_N_per_m": {"Y": 106, "Mg": 49, "Te": 84}, "rms_displacement_along_one_axis_at_298_K_Å": {"Y": 0.1, "Mg": 0.127, "Te": 0.1}, "rms_displacement_along_one_axis_at_0_K_Å": {"Y": 0.042, "Mg": 0.066, "Te": 0.04}, "rms_displacement_by_axis_at_298_K_Å": {"Y": {"a": 0.104, "b": 0.097, "c": 0.098}, "Mg": {"a": 0.122, "b": 0.138, "c": 0.132}, "Te": {"a": 0.1, "b": 0.1, "c": 0.1}}}, "structure": {"cell": {"a": 15.713, "b": 4.3, "c": 7.508, "beta": 118.04}, "sites": [["Y", "4i", 0.2622, 0, 0.2751], ["Mg", "2a", 0, 0, 0], ["Te", "4i", 0.1145, 0, 0.4374], ["Te", "4i", 0.3733, 0, 0.0292]], "relaxed_in": "r²SCAN+rVV10", "starting_structure": "a calculated one from the Alexandria database"}, "ground_state": {"method": "r²SCAN+rVV10", "program": "dft", "energy_above_hull_meV_per_atom": 14, "magnetic_order": "none"}, "notes_on_the_results": {"notes": ["The zone's boundary is listed only where a wave doubles the cell. The softest mode there has 71% of its kinetic energy on Te and 25% on Y.", "The spectrum has no gap wider than 6 cm⁻¹."]}, "run_times": {"this_property": ["r²SCAN+rVV10 single point, 17 runs (7 atoms, 112 k-points): 21 to 25 s each on 4 vCPUs (AMD EPYC), summing to 6.7 min.", "r²SCAN+rVV10 single point, 48 runs (14 atoms, 56 k-points): 9 to 17 s each on 16 vCPUs, summing to 9.8 min.", "r²SCAN DFPT permittivity and Born charges with their ground state (7 atoms, 108 k-points, further k-points of its own for the field's response): 30 s on 16 vCPUs (Intel Xeon).", "phonopy, phonon spectrum and thermal properties from given force constants (7 atoms): 2 s on 4 vCPUs (AMD EPYC).", "phonopy, phonon density of states from given force constants (7 atoms): 2 s on 4 vCPUs (AMD EPYC).", "phonopy, phonon dispersion from given force constants (7 atoms): 1 s on 4 vCPUs (AMD EPYC).", "Together these used 3.2 vCPU-hours."]}}